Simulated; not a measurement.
{"formula": "Ni2PtSn", "space_group": "P4/mmm", "property": "Mössbauer parameters", "of": {"nucleus": "119Sn"}, "method": {"name": "r²SCAN", "program": "dft", "known_error": "In our tests its isomer shifts missed 27 measured ones by 0.12 mm/s on average, and its splittings were typically a quarter off, and too large for tin(II)."}, "notes": ["The parameters are for atoms at rest. Velocities are for the γ ray of 23.87 keV. The splitting has the sign of eQVzz, for the excited level's tabulated quadrupole moment Q of −132 mb (Stone, IAEA, INDC(NDS)-0833, 2021).", "The isomer shift is against CaSnO₃ or SnO₂, from the density at the nucleus by a straight line that is fitted to the measured shifts of 27 sites. How well it ranks similar crystals hasn't been tested.", "Spin–orbit coupling is left out, which can move the gradients at and beside Pt and Sn. In our tests it moved some heavy elements' by next to nothing, and Bi's in Bi₂Se₃ by over half."], "structure": {"cell": {"a": 3.866, "c": 3.712}, "sites": [["Ni", "2e", 0, 0.5, 0.5], ["Pt", "1a", 0, 0, 0], ["Sn", "1c", 0.5, 0.5, 0]], "relaxed_in": "r²SCAN", "starting_structure": "a calculated one from the Open Quantum Materials Database"}, "values": {"sites": {"Sn": {"isomer_shift_mm_per_s": 1.38, "quadrupole_splitting_mm_per_s": -0.05, "Vzz_1e21_V_per_m2": 0.59, "asymmetry": 0, "Vzz_axis": "along c"}}}, "ground_state": {"method": "r²SCAN", "program": "dft", "energy_above_hull_meV_per_atom": 41, "magnetic_order": "none"}, "notes_on_the_results": {"notes": ["By Löwdin's projections, Sn's valence shell holds 1.46 s and 2.88 p electrons, of which the p orbital along the axis of Vzz holds 0.97 electrons, and the two across it 0.96 each on average. These counts move charge from anions to cations, so they compare only between sites with like neighbours, and to about 0.03 electron. In our tests an imbalance of under 0.2 electron followed the gradient poorly. In a few test crystals an s electron was worth about +3.6 mm/s of shift, and a p electron −0.4."]}, "run_times": {"this_property": ["r²SCAN single point with electric field gradients (4 atoms, 17,640 k-points): 18 s on 16 vCPUs (AMD EPYC).", "r²SCAN single point with electric field gradients (4 atoms, 6,750 k-points): 27 s on 4 vCPUs (AMD EPYC).", "r²SCAN single point (4 atoms, 3,744 k-points): 25 s on 4 vCPUs (AMD EPYC).", "Together these used 8.3 vCPU-minutes."]}}